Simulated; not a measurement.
{"title": "On MnCl₂(10-14), one Mn atom takes 2 NH₂ in exchange for the surface's halide", "sort": "ligand exchange", "process": "A model of a step in thermal atomic layer etching. Materials and reagents are varied systematically, so this pair needn't be a known or workable etch.", "surface": "MnCl₂(10-14). The reacting atom is one of the top Mn atoms, chosen for its low coordination. It starts with 5 Cl as neighbours, of which no Cl is terminal.", "notation": "Each energy is that of its equation's right side less the left, so it's negative where energy is released. What isn't in square brackets is a gas.", "series": [{"series": "On chlorides, heavier halides and chlorinated surfaces, a metal atom takes 2 NH₂ in exchange for the surface's halide", "what_changes": "the surface", "here": "MnCl₂(10-14)"}, {"series": "On the (10-14) face of a dichloride of the CdCl₂ type, a metal atom takes 2 NH₂ in exchange for the surface's halide", "what_changes": "the compound", "here": "MnCl₂"}, {"series": "On MnCl₂(10-14), one Mn atom takes 2 of an anionic ligand in exchange for the surface's halide", "what_changes": "the ligand", "here": "NH₂"}, {"series": "On MnCl₂(10-14), one Mn atom takes one NH₂ after another", "what_changes": "their number", "here": 2}, {"series": "On chlorides, heavier halides and chlorinated surfaces, a metal atom takes as many NH₂ as its valence", "what_changes": "the surface", "here": "MnCl₂(10-14)"}], "method": {"slab": "The slab was cut from the crystal, at r²SCAN+rVV10's lattice, as a stoichiometric and nonpolar one whose ending the learned potential PET-MAD chose. Both its sides were relaxed in r²SCAN+rVV10 before its lowest atoms were held. Its ions start in high spin, all parallel. The searches for lower electronic states keep that order, and no Hubbard U is used. For this record DFT relaxed all but the 18 held atoms of the slab's 72 (Mn₂₄Cl₄₈), in a periodic cell of 13.15 by 13.15 Å at 66° (1.58 nm²) that is 27.5 Å high.", "dft": "Plane-wave PAW DFT in our DFT code, with a cutoff of 570 eV (around which the plane waves fade out), the Γ point alone, Gaussian smearing of 0.02 eV and a dipole correction. Each gas is one molecule in a box, at the same cutoff. Structures were converged on r²SCAN+rVV10's own forces, to 0.03 eV/Å unless a doubt says otherwise, by our optimiser, in which a learned potential only chooses the next point. Each energy is then a single point with a search for lower electronic states, magnetic ones included. The values in HSE06-D3(BJ), rev-vdW-DF2, RPBE and ωB97M-V are such single points on r²SCAN+rVV10's structures, and not those methods' own minima or saddles. RPBE has no dispersion term, so can put a state that dispersion binds, as it does a large adsorbed molecule, far too high.", "search": "Each changed surface was searched with the potential PET-MAD-S 1.6, learned from r²SCAN without spin, with D3(BJ) added, in 144 to 480 relaxations from random starts, short hot dynamics, ligands placed anew and hops of anions. That potential was shown Mg in place of Mn. The lowest forms were then annealed and ranked again by a second learned potential, for further starts. Only forms in which every ligand is whole and bonded to the reacting atom, and no other metal atom has moved by over 1.6 Å, were counted. Those counts include a deeper search, from new starts and with more moves of anions, for the surface with 2 NH₂ on its Mn atom and 2 Cl fewer and the surface without its Mn atom and 2 Cl. The vacancy was also searched without the limit on moves, which gained 0.1 eV at most. Molecules' shapes and spins were searched with the learned potential OrbMol-v2. DFT relaxed the lowest one or few of each, and its own lowest is given. A lower form may exist.", "crystal": "The bulk crystal is MnCl₂ in the space group R-3m, relaxed in r²SCAN+rVV10, with a 7×7×7 mesh of k-points. It starts as a ferromagnet, and its largest moment in μB ends at 4.6 in HSE06-D3(BJ), 4.6 in RPBE, 4.5 in rev-vdW-DF2, 4.6 in r²SCAN+rVV10 and 4.6 in ωB97M-V."}, "known_errors": ["This sort missed our check against the temperatures at which chlorosilanes and TiCl₄ begin to etch fluoride powders, which tests only an order. Over 17 cases, the energy of an atom's whole removal from one flat face in r²SCAN+rVV10 put 28 of 38 like pairs (74%) in the measured order, where the mark was 75% and chance gives 50%. Those cases rest on seven slabs, and no other ligand or sort of surface was tested.", "A search with twice the effort and another seed led DFT to a form of one of the changed surfaces over 0.1 eV lower in 11 of 46 repeated cases (by up to 1.33 eV). Those repeats were made without any deeper search. On halides, slabs with 1.5 to 2.1 times the atoms changed 12 cases' energies by 0.076 eV on average (2.1% of their mean size), and by at most 0.22. VASP, on the same structures and where it found the same total moments, changed 26 cases' energies by 0.035 eV on average (1.3% of their mean size), and by at most 0.18. A finer k-mesh changed 24 cases' energies by 0.007 eV on average (0.2% of their mean size), and by at most 0.08.", "With two or more ligands on the atom, one search alone can miss a far lower form. ", "Molecules and crystals passed our check of the changes between like cases, against measured or tabulated enthalpies, which include the vibrations that these energies lack. r²SCAN+rVV10's mean errors, with their shares of the enthalpies' mean size, were 0.17 eV (5%) for 19 sublimations of halides, 0.10 eV (9%) for 13 gaseous dimers and adducts, 0.31 eV (33%) for 9 gas reactions that each exchange two to four F for Cl (half of it from InF₃ alone) and 0.33 eV (35%) for 4 reactions that form gaseous acetylacetonates. In the first two groups its values mostly lie above the enthalpies. On r²SCAN+rVV10's structures the four shares were 4, 8, 50 and 52% in HSE06-D3(BJ); 11, 10, 39 and 46% in rev-vdW-DF2; 43, 42, 41 and 53% in RPBE; 4, 5, 35 and 24% in ωB97M-V.", "Energies are electronic ones, extrapolated to no smearing, with no zero-point, thermal or entropy terms and no spin–orbit coupling. They hold for this slab and coverage, and the slab's size wasn't varied for this case.", "These are differences between minima. No barrier was calculated, nor any decomposition of the ligands, and each gas is the one written molecule, though some would condense or form larger ones."], "values": [{"quantity": "energy to take up the last ligand from its acid", "definition": "[the surface with 1 NH₂ on its Mn atom and 1 Cl fewer] + NH₃ → [the surface with 2 NH₂ on its Mn atom and 2 Cl fewer] + HCl", "eV": {"r²SCAN+rVV10": 1.06, "HSE06-D3(BJ)": 1.08, "rev-vdW-DF2": 0.96, "RPBE": 0.96, "ωB97M-V": 1.05}, "agreement": "The 4 methods with dispersion agree on the sign, and span 0.12 eV, or 11% of r²SCAN+rVV10's value. RPBE, without dispersion, has the same sign as r²SCAN+rVV10."}, {"quantity": "energy for the atom to leave with its ligands", "definition": "[the surface with 2 NH₂ on its Mn atom and 2 Cl fewer] → [the surface without its Mn atom and 2 Cl] + Mn(NH₂)₂", "eV": {"r²SCAN+rVV10": 3.51, "HSE06-D3(BJ)": 3.72, "rev-vdW-DF2": 2.94, "RPBE": 1.81, "ωB97M-V": 3.84}, "agreement": "The 4 methods with dispersion agree on the sign, and span 0.90 eV, or 26% of r²SCAN+rVV10's value. RPBE, without dispersion, has the same sign as r²SCAN+rVV10."}, {"quantity": "energy for the atom to leave as its plain halide", "definition": "[the starting surface] → [the surface without its Mn atom and 2 Cl] + MnCl₂", "eV": {"r²SCAN+rVV10": 2.81, "HSE06-D3(BJ)": 3.01, "rev-vdW-DF2": 2.31, "RPBE": 1.07, "ωB97M-V": 3.09}, "agreement": "The 4 methods with dispersion agree on the sign, and span 0.78 eV, or 28% of r²SCAN+rVV10's value. RPBE, without dispersion, has the same sign as r²SCAN+rVV10."}, {"quantity": "energy of the whole removal from this site", "definition": "[the starting surface] + 2 NH₃ → [the surface without its Mn atom and 2 Cl] + Mn(NH₂)₂ + 2 HCl", "eV": {"r²SCAN+rVV10": 5.55, "HSE06-D3(BJ)": 5.8, "rev-vdW-DF2": 4.79, "RPBE": 3.66, "ωB97M-V": 5.86}, "agreement": "The 4 methods with dispersion agree on the sign, and span 1.07 eV, or 19% of r²SCAN+rVV10's value. RPBE, without dispersion, has the same sign as r²SCAN+rVV10."}, {"quantity": "energy of the whole removal from the bulk crystal", "definition": "[one Mn atom's share of the bulk crystal] + 2 NH₃ → Mn(NH₂)₂ + 2 HCl", "eV": {"r²SCAN+rVV10": 5.03, "HSE06-D3(BJ)": 5.2, "rev-vdW-DF2": 4.38, "RPBE": 3.45, "ωB97M-V": 5.24}, "agreement": "The 4 methods with dispersion agree on the sign, and span 0.86 eV, or 17% of r²SCAN+rVV10's value. RPBE, without dispersion, has the same sign as r²SCAN+rVV10."}], "states": {"about": "All of these are r²SCAN+rVV10's, unless a key names another method. An atom's number is its place in the cell, and a bonded neighbour is any atom within about 1.3 times the sum of the covalent radii. Atoms' moments are Hirshfeld's. A slab's gap and edges are those of the whole thin slab at its k-points, surface states and underside included, so they aren't the material's own. Where a molecule has no bound empty level, its LUMO is a state of its box. The dipole is the whole cell's, and is positive where its positive end is on top. Numbers differ from state to state. Positions are those of the reacting atom, its ligands and their bonded neighbours, or of the atoms around a vacancy, with the vacuum along +z.", "each": [{"state": "the starting surface", "formula": "Mn₂₄Cl₄₈", "bonded_neighbours_Å": {"Mn10": "Cl62 2.41, Cl61 2.41, Cl28 2.46, Cl59 2.59, Cl60 2.59"}, "bonds_that_tie_it_to_the_surface_Å": {"Mn10": [2.41, 2.41, 2.46, 2.59, 2.59]}, "bader_charges_e": {"Mn10": 1.41}, "moments_muB": {"cell": 120.0, "Mn10": 4.63, "sizes on the other Mn": "4.61 to 4.63"}, "gap_eV": {"r²SCAN+rVV10": 2.5, "HSE06-D3(BJ)": 4.2}, "band_edges_from_the_vacuum_eV": {"r²SCAN+rVV10": {"highest_filled": -6.2, "lowest_empty": -3.71}, "HSE06-D3(BJ)": {"highest_filled": -7.09, "lowest_empty": -2.89}}, "dipole_e_Å": 0.0, "positions_Å": "Mn10 12.88 0.41 13.81; Cl28 13.06 0.14 11.37; Cl59 15.41 -0.12 13.95; Cl60 12.34 -2.12 13.95; Cl61 13.61 2.65 14.31; Cl62 10.54 0.65 14.31"}, {"state": "the surface with 1 NH₂ on its Mn atom and 1 Cl fewer", "formula": "Mn₂₄NH₂Cl₄₇", "other_starts_relaxed_by_dft_lie_higher_by_eV": [0.0, 0.17, 0.35], "bonded_neighbours_Å": {"Mn10": "N72 2.09, Cl61 2.44, Cl28 2.47, Cl59 2.63, Cl60 2.67"}, "bonds_that_tie_it_to_the_surface_Å": {"Mn10": [2.44, 2.47, 2.63, 2.67]}, "ligands'_bonds_to_metal_atoms_Å": ["NH₂: N72–Mn10 2.09, N72–Mn22 2.09"], "rise_from_its_starting_place_Å": -0.03, "bader_charges_e": {"Mn10": 1.41, "N72": -1.33, "sum over the ligands": -0.6}, "moments_muB": {"cell": 120.0, "Mn10": 4.65, "sizes on the other Mn": "4.60 to 4.65"}, "gap_eV": {"r²SCAN+rVV10": 2.05, "HSE06-D3(BJ)": 3.76}, "dipole_e_Å": 0.14}, {"state": "the surface with 2 NH₂ on its Mn atom and 2 Cl fewer", "formula": "Mn₂₄N₂H₄Cl₄₆", "other_starts_relaxed_by_dft_lie_higher_by_eV": [0.0, 0.09], "bonded_neighbours_Å": {"Mn10": "N71 2.11, N74 2.11, Cl28 2.47, Cl59 2.74"}, "bonds_that_tie_it_to_the_surface_Å": {"Mn10": [2.47, 2.74]}, "ligands'_bonds_to_metal_atoms_Å": ["NH₂: N71–Mn10 2.11, N71–Mn15 2.10", "NH₂: N74–Mn10 2.11, N74–Mn22 2.09"], "rise_from_its_starting_place_Å": -0.08, "bader_charges_e": {"Mn10": 1.4, "N71": -1.33, "N74": -1.33, "sum over the ligands": -1.22}, "moments_muB": {"cell": 120.0, "Mn10": 4.67, "sizes on the other Mn": "4.60 to 4.65"}, "gap_eV": {"r²SCAN+rVV10": 1.74, "HSE06-D3(BJ)": 3.46}, "band_edges_from_the_vacuum_eV": {"r²SCAN+rVV10": {"highest_filled": -5.12, "lowest_empty": -3.38}, "HSE06-D3(BJ)": {"highest_filled": -6.01, "lowest_empty": -2.55}}, "dipole_e_Å": 0.28, "positions_Å": "Mn10 12.76 0.62 13.73; Mn15 9.91 -1.41 13.76; Mn22 15.75 2.42 13.76; Cl28 13.06 0.12 11.32; Cl59 15.39 -0.11 13.96; N71 10.69 0.51 14.09; H72 10.20 1.19 13.51; H73 10.46 0.81 15.04; N74 13.68 2.49 14.03; H75 13.28 3.17 13.38; H76 13.45 2.89 14.95"}, {"state": "NH₃", "formula": "NH₃", "bonded_neighbours_Å": {"H1": "N2 1.01"}, "bader_charges_e": {"H1": 0.35, "N2": -1.05}}, {"state": "HCl", "formula": "HCl", "bonded_neighbours_Å": {"H1": "Cl2 1.28"}, "bader_charges_e": {"H1": 0.29, "Cl2": -0.29}}, {"state": "the surface without its Mn atom and 2 Cl", "formula": "Mn₂₃Cl₄₆", "bonded_neighbours_Å": {"Cl27": "Mn22 2.41, Mn23 2.41", "Cl58": "Mn21 2.30, Mn22 2.53", "Cl59": "Mn14 2.30, Mn23 2.53", "Mn22": "Cl27 2.41, Cl58 2.53, Cl52 2.53, Cl57 2.61, Cl48 2.61, Cl46 2.66", "Mn23": "Cl27 2.41, Cl59 2.53, Cl52 2.53, Cl44 2.61, Cl55 2.61, Cl50 2.66", "Mn21": "Cl58 2.30, Cl63 2.35, Cl57 2.43, Cl56 2.44", "Mn14": "Cl59 2.30, Cl60 2.35, Cl44 2.43, Cl45 2.44"}, "moments_muB": {"cell": 115.0, "sizes on the other Mn": "4.60 to 4.63"}, "gap_eV": {"r²SCAN+rVV10": 2.47, "HSE06-D3(BJ)": 4.17}, "dipole_e_Å": 0.17, "positions_Å": "Mn14 9.83 -2.12 13.86; Mn21 16.43 2.19 13.86; Mn22 15.44 -0.28 11.58; Mn23 12.49 -2.21 11.58; Cl27 13.07 0.13 11.41; Cl58 15.49 0.10 14.08; Cl59 12.12 -2.10 14.08"}, {"state": "Mn(NH₂)₂", "formula": "MnN₂H₄", "bonded_neighbours_Å": {"Mn1": "N5 1.88, N2 1.88"}, "bader_charges_e": {"Mn1": 1.26, "N2": -1.34, "N5": -1.34}, "moments_muB": {"molecule": 5.0, "Mn1": 4.72}, "homo_lumo_gap_eV": {"r²SCAN+rVV10": 2.86, "HSE06-D3(BJ)": 3.69}, "positions_Å": "Mn1 8.25 8.76 8.26; N2 8.44 7.36 7.01; H3 8.53 7.46 6.01; H4 8.47 6.37 7.23; N5 8.06 10.16 9.49; H6 8.82 10.63 9.98; H7 7.19 10.57 9.80"}, {"state": "MnCl₂", "formula": "MnCl₂", "bonded_neighbours_Å": {"Mn1": "Cl2 2.16, Cl3 2.16"}, "bader_charges_e": {"Mn1": 1.31, "Cl3": -0.66}, "moments_muB": {"molecule": 5.0, "Mn1": 4.75, "Cl2": 0.13, "Cl3": 0.13}}]}, "run_times": ["r²SCAN+rVV10 relaxation in our DFT code, with the learned potential PET-MAD choosing the steps, 10 runs (69 to 76 atoms): 179 to 577 s each on 16 vCPUs (AMD EPYC, Intel Xeon).", "r²SCAN+rVV10 single point in our DFT code, with a search for lower electronic states, 10 runs (69 to 76 atoms): 123 to 367 s each on 16 vCPUs (AMD EPYC, Intel Xeon, Intel Xeon 6975P-C, Intel Xeon Platinum 8488C).", "search for low forms with the learned potential PET-MAD and D3(BJ), 7 runs (69 to 76 atoms): 456 to 1,474 s each on 16 vCPUs (AMD EPYC, Intel Xeon).", "search for low forms with the learned potential PET-MAD and D3(BJ) (72 atoms): 858 s on 32 vCPUs (AMD EPYC).", "rev-vdW-DF2 single point in our DFT code, with a search for lower electronic states, 5 runs (69 to 76 atoms): 45 to 175 s each on 16 vCPUs (AMD EPYC, Intel Xeon 6975P-C, Intel Xeon Platinum 8488C).", "RPBE single point in our DFT code, with a search for lower electronic states, 5 runs (69 to 76 atoms): 33 to 113 s each on 16 vCPUs (AMD EPYC, Intel Xeon, Intel Xeon 6975P-C).", "HSE06-D3(BJ) single point in our DFT code, with a search for lower electronic states, 3 runs (69 to 72 atoms): 20 to 24 s each on one H200.", "ωB97M-V single point in our DFT code, with a search for lower electronic states, 2 runs (69 to 72 atoms): 53 to 66 s each on one H200.", "anneals by molecular dynamics, and relaxations with a learned potential, and not DFT, 4 runs (69 to 76 atoms): 52 to 120 s each on one shared H100.", "HSE06-D3(BJ) single point in our DFT code, with a search for lower electronic states, 2 runs (74 to 76 atoms): 21 to 41 s each on one H100.", "ωB97M-V single point in our DFT code, with a search for lower electronic states, 3 runs (69 to 76 atoms): 55 to 73 s each on one H100.", "search for a molecule's low forms with the learned potential OrbMol-v2, 4 runs (2 to 7 atoms): 9 to 51 s each on 8 vCPUs (AMD EPYC).", "r²SCAN+rVV10 relaxation of a molecule in our DFT code, with the learned potential OrbMol-v2 choosing the steps, 4 runs (2 to 7 atoms): 13 to 181 s each on 16 vCPUs (AMD EPYC, Intel Xeon).", "r²SCAN+rVV10 single point of a molecule in our DFT code, with a search for lower electronic states, 4 runs (2 to 7 atoms): 37 to 81 s each on 8 vCPUs (AMD EPYC, Intel Xeon).", "rev-vdW-DF2 single point of a molecule in our DFT code, with a search for lower electronic states, 4 runs (2 to 7 atoms): 21 to 50 s each on 8 vCPUs (AMD EPYC, Intel Xeon).", "RPBE single point of a molecule in our DFT code, with a search for lower electronic states, 4 runs (2 to 7 atoms): 9 to 31 s each on 8 vCPUs (AMD EPYC, Intel Xeon).", "HSE06-D3(BJ) single point of a molecule in our DFT code, with a search for lower electronic states, 2 runs (2 to 4 atoms): 17 to 54 s each on 8 vCPUs (AMD EPYC, Intel Xeon).", "ωB97M-V single point of a molecule in our DFT code, with a search for lower electronic states, 2 runs (2 to 4 atoms): 60 to 191 s each on 8 vCPUs (AMD EPYC, Intel Xeon).", "HSE06-D3(BJ) single point of a molecule in our DFT code, with a search for lower electronic states (7 atoms): 17 s on one H100.", "ωB97M-V single point of a molecule in our DFT code, with a search for lower electronic states (7 atoms): 22 s on one H100.", "HSE06-D3(BJ) single point of a molecule in our DFT code, with a search for lower electronic states (3 atoms): 15 s on one H200.", "ωB97M-V single point of a molecule in our DFT code, with a search for lower electronic states (3 atoms): 23 s on one H200.", "r²SCAN+rVV10 single point of the bulk crystal in our DFT code, with a search for lower electronic states (3 atoms): 7 s on 16 vCPUs (AMD EPYC).", "rev-vdW-DF2 single point of the bulk crystal in our DFT code, with a search for lower electronic states (3 atoms): 6 s on 16 vCPUs (AMD EPYC).", "RPBE single point of the bulk crystal in our DFT code, with a search for lower electronic states (3 atoms): 6 s on 16 vCPUs (AMD EPYC).", "HSE06-D3(BJ) single point of the bulk crystal in our DFT code, with a search for lower electronic states (3 atoms): 14 s on one H100.", "ωB97M-V single point of the bulk crystal in our DFT code, with a search for lower electronic states (3 atoms): 23 s on one H200."]}